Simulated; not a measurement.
{"formula": "Zr3GeC", "space_group": "Cmcm", "property": "optical response and colour of a metal", "method": {"name": "r²SCAN", "program": "dft", "known_error": "In our tests on 21 metals, its reflectance near 633 nm missed the measured one by 4 percentage points in the median, but by 19 to 28 in copper, TiN and AuAl₂, and in an earlier test by 38 in VN."}, "notes": ["The spectrum is that of independent particles, without local fields or spin–orbit coupling. The free electrons' damping isn't calculated, but taken as 0.1 eV. The transitions between bands are smeared by 0.1 eV, and their lifetimes, which would smooth peaks and dips, are left out.", "A reflectance is a flat surface's at normal incidence, and the colour is that of its mirror reflection in daylight. They and ε are means over polarisations. The film is free-standing and has that mean ε, and the sunlight is AM1.5G. The sphere is far smaller than the wavelength, and a value for a range is a mean over photon energy.", "The lowest plasmon is taken as the first energy at which ε₁ rises through zero with an ε₂ under 2, or under 5 if that zero is sharp. The strongest peak of energy loss can lie far higher. Over 8 eV ε₁ often grazes zero, so the plasmon can be many eV wide, and another zero could have counted. Its energy hasn't been tested against measurement."], "values": {"unscreened_plasma_energy_of_free_electrons_eV": 3.81, "least_unscreened_plasma_energy_over_polarisations_eV": 2.97, "polarisation_of_plasmon_and_onset": "along a", "lowest_plasmon_eV": 17.98, "interband_onset_eV": null, "reflectance_percent": {"450 nm": 44, "550 nm": 44, "633 nm": 44, "650 nm": 44}, "permittivity_at_633_nm": {"ε1": 5.6, "ε2": 15}, "interband_ε2": {"0.5 eV": 34, "0.75 eV": 19, "1 eV": 18, "1.25 eV": 19, "1.5 eV": 17, "2 eV": 15, "3 eV": 13, "5 eV": 9.6}, "colour_CIELAB": {"L*": 72, "a*": -1, "b*": 1, "C*": 1}, "sunlight_absorbed_by_an_opaque_piece_percent": 51, "daylight_through_a_10_nm_film_percent": 29, "width_of_hyperbolic_range_eV": 0.0, "absorption_of_a_small_sphere_in_water_um2_per_um3": {"400 to 700 nm": 14, "700 to 1350 nm": 6.8}, "mean_interband_ε2_from_800_to_2500_nm": 20}, "structure": {"cell": {"a": 3.513, "b": 11.264, "c": 8.856}, "sites": [["Zr", "4c", 0, 0.0567, 0.25], ["Zr", "8f", 0, 0.3702, 0.0506], ["Ge", "4c", 0, 0.7491, 0.25], ["C", "4a", 0, 0, 0]], "relaxed_in": "r²SCAN", "starting_structure": "a calculated one, made by putting other elements into a structure from the Materials Project or the Crystallography Open Database and relaxing it with the learned potential PET-OMat"}, "ground_state": {"method": "r²SCAN", "program": "dft", "energy_above_hull_meV_per_atom": 0, "magnetic_order": "none"}, "notes_on_the_results": {"notes": ["The free electrons' plasma energy is 3.81 eV (5.0 along a, 3.0 along b and 3.1 along c). The plasmon is given for light polarised along a, where the crystal conducts best. That polarisation's ε₁ first rises through zero at 1.26 eV, but with an ε₂ of 13 that is too damped to count as a plasmon. The lowest zero that is sharp, or has little loss, is the plasmon at 17.98 eV.", "For light polarised along a, the ε₂ of the transitions between bands is already over 1 at 0.3 eV, the lowest energy that is looked at, so no onset is given. A clear window, in which it stays under 1 just above the plasmon, is looked for only where the plasmon lies under 5 eV.", "The absorption of a small sphere of it in water has no strong, clear peak between 0.5 and 5 eV, but rises to 45 μm² per μm³ by 5 eV. The sphere's plasmon needs ε₁ near −3.5 and a small ε₂.", "From 4.73 eV to 6.17 eV, ε₁ is negative for one polarisation and positive for another, and that is the widest of several such stretches. But to count as hyperbolic it has to be larger in size than ε₂ in both, and no such range is 0.05 eV wide. Within that stretch it comes nearest at 5.20 eV, where ε is 1.1 + 8.6i along a, −1.0 + 9.7i along b and 2.2 + 9.9i along c."]}, "run_times": {"this_property": ["r²SCAN single point with independent-particle optics (10 atoms, 384 k-points, 82 empty bands, k·p interpolation between the k-points): 19 min on 4 vCPUs (AMD EPYC)."]}}